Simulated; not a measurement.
{"formula": "CaLaCuSi3", "space_group": "Fmmm", "property": "relaxed structure and formation energy", "method": {"name": "r²SCAN", "program": "dft", "known_error": "On alloys and other crystals with few anions or none in our tests, it missed measured formation enthalpies by 0.05 eV per atom and volumes by 1.5% on average. Its competing phases and elements may have used one too. Put on one zero, their energies agreed within 0.13 meV per atom in nine of ten, but about one magnetic run in fifty ended in another state."}, "notes": ["A learned potential took the relaxation's first steps, and DFT finished it. No distortion of lower symmetry was looked for, except any that an order of spins or orbitals brings, so the crystal may be unstable against one.", "The hull is built from a list of measured and predicted phases of these elements, in the same method. Most of those were relaxed by a learned potential and then loosely by DFT, which in a few left the potential's cell as it was.", "In our tests the cohesive energies of 22 transition metals missed by 0.4 eV per atom on average, and a compound carries its elements' errors in proportion.", "The states at the Fermi level are averaged over about 0.1 eV.", "A label such as Si1 counts that element's sites, in the structure's order.", "The formation energy is relative to fcc Ca, double hcp La, fcc Cu and diamond Si.", "Our list of phases has no other structure of this formula, so none was compared."], "values": {"formation_energy_eV_per_atom": -0.688, "energy_above_hull_meV_per_atom": 1, "cohesive_energy_eV_per_atom": 4.67, "band_gap_eV": 0.0, "states_at_fermi_level_per_eV_per_atom": 0.4, "unenhanced_sommerfeld_coefficient_mJ_per_K2_per_mol_of_atoms": 0.93, "density_g_per_cm3": 4.34, "volume_Å3_per_atom": 20.83, "magnetic_order": "none", "dimensions_of_bonding": 3, "is_polar": false, "nearest_neighbours_Å": {"Cu–Si": 2.28, "Ca–Si": 3.19, "La–Si": 3.2}, "neighbours": {"Ca": "8 Si (4 at 3.19 and 4 at 3.20 Å) and 4 Cu at 3.21 Å", "La": "10 Si (2 at 3.20, 4 at 3.21 and 4 at 3.24 Å) and 2 Cu at 3.25 Å", "Cu": "3 Si (1 at 2.28 and 2 at 2.30 Å), 4 Ca at 3.21 Å and 2 La at 3.25 Å", "Si1": "1 Cu at 2.28 Å, 2 Si at 2.38 Å, 2 La at 3.20 Å and 4 Ca at 3.20 Å", "Si2": "1 Cu at 2.30 Å, 2 Si at 2.38 Å, 2 Ca at 3.19 Å and 4 La (2 at 3.21 and 2 at 3.24 Å)"}, "lowest_mixture_of_other_formulas": [{"formula": "Ca2CuSi3", "space_group": "Fmmm", "share_of_atoms": 0.5, "formation_energy_eV_per_atom": -0.568, "structure_is_by_analogy": true}, {"formula": "La2CuSi3", "space_group": "Fmmm", "share_of_atoms": 0.5, "formation_energy_eV_per_atom": -0.811, "structure_is_from": "Alexandria"}], "energy_above_that_mixture_meV_per_atom": 1}, "structure": {"cell": {"a": 8.114, "b": 8.81, "c": 13.989}, "sites": [["Ca", "8f", 0.25, 0.25, 0.25], ["La", "8h", 0, 0.2439, 0], ["Cu", "8i", 0, 0, 0.3325], ["Si", "8i", 0, 0, 0.1692], ["Si", "16n", 0.2455, 0, 0.4151]], "relaxed_in": "r²SCAN", "before_relaxation": {"source": "a calculated one from the Open Quantum Materials Database", "space_group": "Fmmm", "cell": {"a": 8.137, "b": 8.725, "c": 14.054}, "sites": [["Ca", "8f", 0.25, 0.25, 0.25], ["La", "8h", 0, 0.2435, 0], ["Cu", "8i", 0, 0, 0.3326], ["Si", "8i", 0, 0, 0.1688], ["Si", "16n", 0.2465, 0, 0.4154]]}}, "notes_on_the_results": {"notes": ["The relaxed crystal is itself among the listed phases, one from OQMD.", "No lower state came from starting with parallel or opposed spins."]}, "run_times": {"relaxation_and_ground_state": ["The learned potential PET-MAD, first guess at the structure, which DFT may not use (12 atoms): 14 s on 4 vCPUs (AMD EPYC).", "r²SCAN single point, 7 runs (12 atoms): from 13 s to 24 s (both of those: 147 k-points, spin-polarised, light settings) on 4 vCPUs (AMD EPYC), summing to 2.1 min.", "r²SCAN single point, 5 runs: from 12 s (12 atoms, 360 k-points) to 22 s (24 atoms, 72 k-points, spin-polarised, light settings) on 16 vCPUs (AMD EPYC), summing to 84 s.", "r²SCAN relaxation (12 atoms, 144 k-points, 5 steps): 12 s on 16 vCPUs (AMD EPYC).", "r²SCAN single point with band energies (12 atoms, 192 k-points, bands at 160 k-points): 15 s on 16 vCPUs (AMD EPYC).", "Together these used 39 vCPU-minutes."]}}